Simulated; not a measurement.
{"formula": "BaCaPd2In2", "space_group": "P-3m1", "property": "Bader charges", "method": {"name": "r²SCAN, with Bader's analysis of the density", "program": "our DFT code", "known_error": "In our tests on over 100 crystals, our DFT code's and VASP's mean charges of an element differed by 0.01 e in the median, and by about 0.3 e at most, in perchlorates, where our DFT code's match a calculation with all the electrons."}, "notes": ["A Bader charge is not an oxidation state: in a salt it's usually smaller, and in an alloy it also counts how the atoms share the space.", "Our own script averages the atoms' charges, and gives any maximum of the density on a bond between two like atoms of a non-metal or metalloid to those atoms.", "Electrons between the atoms, as in an electride, count as an atom's unless the density has a maximum there."], "values": {"mean_charges_e": {"Ba": 1.27, "Ca": 1.35, "Pd": -1.16, "In": -0.15}, "mean_basin_volumes_Å3": {"Ba": 30.8, "Ca": 13.4, "Pd": 29.5, "In": 28.0}}, "structure": {"cell": {"a": 4.822, "c": 7.906}, "sites": [["Ba", "1a", 0, 0, 0], ["Ca", "1b", 0, 0, 0.5], ["Pd", "2d", "1/3", "2/3", 0.3213], ["In", "2d", "1/3", "2/3", 0.6913]], "relaxed_in": "r²SCAN", "starting_structure": "a calculated one from the Alexandria database"}, "ground_state": {"method": "r²SCAN", "program": "our DFT code", "energy_above_hull_meV_per_atom": 49, "magnetic_order": "none"}, "run_times": {"this_property": ["Our DFT code, r²SCAN single point with Bader charges (6 atoms, 700 k-points): 19 s on 4 vCPUs (Intel Xeon)."]}}